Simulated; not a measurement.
{"formula": "Mg5PdAu2In2", "space_group": "P4/mbm", "property": "Mössbauer parameters", "of": {"nucleus": "197Au"}, "method": {"name": "r²SCAN", "program": "dft", "known_error": "Those of linear gold(I) were 11 to 38% too small, and those of square-planar gold(III) up to 1.9 mm/s off, most of all where the measured one is near zero."}, "notes": ["Spin–orbit coupling is left out, which can move the gradients at and beside Au and In. In our tests it moved some heavy elements' by next to nothing, and Bi's in Bi₂Se₃ by over half.", "Where the asymmetry is near 1, the signs and Vzz's axis say little.", "The line was fitted to shifts from −1.47 to +2.45 mm/s, so one outside that range may be further off."], "structure": {"cell": {"a": 11.333, "c": 3.145}, "sites": [["Mg", "2c", 0, 0.5, 0.5], ["Mg", "8j", 0.0403, 0.1918, 0.5], ["Pd", "2a", 0, 0, 0], ["Au", "4g", 0.3626, 0.8626, 0], ["In", "4g", 0.1808, 0.6808, 0]], "relaxed_in": "r²SCAN", "starting_structure": "a calculated one from the Alexandria database"}, "values": {"sites": {"Au": {"isomer_shift_mm_per_s": null, "quadrupole_splitting_mm_per_s": 0.87, "Vzz_1e21_V_per_m2": 7.11, "asymmetry": 0.99}}}, "ground_state": {"method": "r²SCAN", "program": "dft", "energy_above_hull_meV_per_atom": 70, "magnetic_order": "none"}, "notes_on_the_results": {"notes": ["The parameters are for atoms at rest. Velocities are for the γ ray of 77.3 keV. The splitting has the sign of eQVzz, for the ground level's tabulated quadrupole moment Q of +547 mb (Stone, IAEA, INDC(NDS)-0833, 2021).", "At Au the isomer shift comes out as +5.54 mm/s.", "At Au, a coarser mesh of k-points changes the quadrupole splitting by 0.15 mm/s.", "At Au the asymmetry is so near 1 that the quadrupole splitting and Vzz have no sign.", "By Löwdin's projections in the DFT code, Au's d orbitals hold 9.80 electrons, and dxy + dx²−y² − (dxz + dyz)/2 − dz² is −0.02, with z along the axis of Vzz. These counts move charge from anions to cations, so they compare only between sites with like neighbours, and to about 0.03 electron. A positive imbalance makes Vzz more positive, but uneven p orbitals, which aren't counted, often outweigh it.", "The isomer shift is against a source in Pt, from the density at the nucleus by a straight line that is fitted to the measured shifts of 12 sites. It misses those by nearly a fifth of their range, so the shift isn't given as a value."]}, "run_times": {"this_property": ["r²SCAN single point with electric field gradients (20 atoms, 500 k-points): 4.2 min on 4 vCPUs (Intel Xeon).", "r²SCAN single point with electric field gradients on a coarser k-mesh as a check (20 atoms, 198 k-points): 67 s on 4 vCPUs (Intel Xeon).", "r²SCAN single point (20 atoms, 256 k-points): 18 s on 16 vCPUs (Intel Xeon).", "Together these used 26 vCPU-minutes."]}}